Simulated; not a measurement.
{"formula": "BiTi8O7", "space_group": "Cmmm", "property": "magnetic ground state among collinear orders", "method": {"name": "r²SCAN", "program": "dft", "known_error": "On oxides and halides that come out as metals without a U in our tests, it told rightly whether a magnet has a net moment or is an antiferromagnet in 25 of 44, and gave moments to 32 of 38 that have no magnetic order."}, "notes": ["The moments are spins alone, and a site's is that within a sphere whose radius is about 0.4 of its atom's shortest bond.", "A label such as Ti1 counts that element's sites, in the structure's order.", "The values with spin–orbit coupling rest on a further run, with no atom moved and the spins started along c. All the others leave it out.", "The polarisation is averaged over about 0.1 eV.", "Without a U, r²SCAN can turn an insulating oxide or halide with moments into a metal."], "caution": "Some of these results are doubtful; see the notes after them.", "structure": {"cell": {"a": 7.791, "b": 16.872, "c": 3.02}, "sites": [["Bi", "2a", 0, 0, 0], ["Ti", "4h", 0.328, 0, 0.5], ["Ti", "4j", 0, 0.2957, 0.5], ["Ti", "8p", 0.1841, 0.1713, 0], ["O", "2b", 0.5, 0, 0], ["O", "4j", 0, 0.1778, 0.5], ["O", "8q", 0.1777, 0.3795, 0.5]], "relaxed_in": "r²SCAN", "starting_structure": "a calculated one from the Materials Project"}, "values": {"magnetic_order": "ferromagnetic", "kind_of_order_is_decided_in_this_method": false, "net_moment_μB_per_formula_unit": 0.9, "magnetisation_T": 0.053, "site_moments_μB": {"Ti1": 0.29}, "spin_polarisation_at_fermi_level_percent": 26, "with_spin_orbit": {"sizes_of_spin_moments_μB": {"Ti": {"from": 0.0, "to": 0.3}}, "net_spin_moment_μB_per_formula_unit": 0.95}, "without_it_on_the_same_k_points": {"sizes_of_spin_moments_μB": {"Ti": {"from": 0.0, "to": 0.3}}, "net_spin_moment_μB_per_formula_unit": 0.96}, "list_of_orders": [{"order": "spins opposed in none of the Ti1–Ti1 pairs at 2.68 Å, none at 3.02 Å, none at 4.04 Å, all at 5.11 Å and half at 8.52 Å", "energy_meV_per_magnetic_atom": -0.3}, {"order": "parallel spins", "energy_meV_per_magnetic_atom": 0}, {"order": "spins opposed in none of the Ti1–Ti1 pairs at 2.68 Å, none at 3.02 Å, none at 4.04 Å, none at 5.11 Å and all at 8.52 Å", "energy_meV_per_magnetic_atom": 0.1}, {"order": "spins opposed in none of the Ti1–Ti1 pairs at 2.68 Å, half at 3.02 Å, half at 4.04 Å, none at 5.11 Å and none at 8.52 Å", "energy_meV_per_magnetic_atom": 5.3}, {"order": "spins opposed in all of the Ti1–Ti1 pairs at 2.68 Å, none at 3.02 Å, all at 4.04 Å, none at 5.11 Å and half at 8.52 Å (0.2 μB on Ti)", "energy_meV_per_magnetic_atom": 17.0}]}, "ground_state": {"method": "r²SCAN", "program": "dft", "energy_above_hull_meV_per_atom": 29}, "notes_on_the_results": {"notes": ["By their coarse meshes of k-points, the list's energies can be several meV off.", "The magnetic order is undecided, since the lowest states are too close to rank with confidence. One of them has opposed spins and no net moment, and the values are for another. The pairs that O bridges at over 140° are Ti–O–Ti at 4.04 Å (180°). DFT often gives a metal weak moments that the real one lacks, so this one's may not be real.", "This is the lowest state found from 14 collinear starts. The list's distances and energies, per magnetic atom, are from rougher runs with fewer k-points, on the structure relaxed from parallel spins. With the full k-points, and relaxed only where that promised a gain, the best other state lies 1.4 meV per magnetic atom higher. The list leaves out further states, from +18.6 up. The atoms that count as magnetic here are 1/4 of the Ti."]}}